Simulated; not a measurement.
{"formula": "ThPt2B2C", "space_group": "I4/mmm", "property": "plasma frequency and Fermi velocity", "method": {"name": "r²SCAN", "program": "The DFT code and BoltzTraP2 26.3.1", "known_error": "In our tests on 28 metals, its plasma frequencies missed the measured ones by 13% in the median and were mostly too high, most of all in the magnets Fe and FeSn, at 1.7 and 2.6 times the measured."}, "notes": ["BoltzTraP2 interpolated the bands from 244 irreducible k-points. The sums over the Fermi surface are at 300 K, without spin–orbit coupling. The plasma frequency is Drude's, unscreened. All electrons are taken to have one mean free path λ, which isn't calculated. Correlations that make electrons heavier are left out."], "values": {"plasma_frequency_eV": 4.83, "rms_fermi_velocity_1e5_m_per_s": 5.27, "resistivity_times_mean_free_path_1e-16_ohm_m2": 11.9, "lowest_plasma_frequency_eV": 4.44, "highest_plasma_frequency_eV": 5.53, "resistivity_times_mean_free_path_along_best_axis_1e-16_ohm_m2": 10.5, "resistivity_times_mean_free_path_along_worst_axis_1e-16_ohm_m2": 12.7}, "structure": {"cell": {"a": 3.826, "c": 10.919}, "sites": [["Th", "2a", 0, 0, 0], ["Pt", "4d", 0, 0.5, 0.25], ["B", "4e", 0, 0, 0.3635], ["C", "2b", 0, 0, 0.5]], "relaxed_in": "r²SCAN", "starting_structure": "a calculated one from the Materials Project"}, "ground_state": {"method": "r²SCAN", "program": "dft", "energy_above_hull_meV_per_atom": 33, "magnetic_order": "none"}, "notes_on_the_results": {"notes": ["The plasma frequency is 4.44 eV in the ab plane and 5.53 along c, with a root mean square of 4.83. On their own k-mesh, these sums have 0.43 states per eV and atom at the Fermi level.", "The resistivity times λ is 12.7 × 10⁻¹⁶ Ω m² in the ab plane and 10.5 along c, with a harmonic mean of 11.9."]}, "run_times": {"this_property": ["r²SCAN single point with band energies, 3 runs (6 atoms, 576 k-points): from 9 s (bands at 89 k-points) to 13 s (bands at 320 k-points) on 4 vCPUs (AMD EPYC), summing to 34 s.", "BoltzTraP2, band interpolation and Boltzmann transport, 2 runs (6 atoms, 4 bands): 10 s (89 irreducible k-points) and 11 s (244 irreducible k-points) on 4 vCPUs (AMD EPYC).", "Together these used 3.7 vCPU-minutes."]}}